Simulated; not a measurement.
{"formula": "K5Li2EuF10", "space_group": "Pnma", "property": "a calculation that gave no result", "of": {"calculation": "magnetocrystalline anisotropy", "settings": {"functional": "r2SCAN", "self-consistent": true}}, "method": {"name": "magnetocrystalline anisotropy, for the crystal as relaxed in r²SCAN", "program": "dft"}, "notes": ["The remaining notes are on the crystal's structure and ground state.", "r²SCAN puts Eu's filled 4f levels too high, which narrows the gap of a compound of divalent Eu or closes it, and its volume can be 5% too small. It also binds trivalent Eu too weakly, by about 0.6 eV for each Eu atom beyond its usual error, in our test against measurement.", "Beside the open 4f shell of trivalent Ce, Eu or Yb, the gap in r²SCAN usually opens at the 4f levels, and was 4 to 8 times too narrow in our tests on five oxides.", "r²SCAN can choose the wrong magnetic order, or give one to a crystal that really has none."], "caution": "The crystal's structure or ground state is in some doubt; see the notes after the results.", "structure": {"cell": {"a": 20.379, "b": 7.722, "c": 6.827}, "sites": [["K", "4c", 0.1378, 0.25, 0.064], ["K", "8d", 0.0431, 0.5218, 0.7471], ["K", "8d", 0.2171, 0.025, 0.5708], ["Li", "4c", 0.0778, 0.25, 0.4713], ["Li", "4c", 0.3269, 0.25, 0.3421], ["Eu", "4c", 0.3929, 0.25, 0.7613], ["F", "4c", 0.1269, 0.25, 0.6887], ["F", "4c", 0.2402, 0.25, 0.2898], ["F", "4c", 0.2819, 0.25, 0.8031], ["F", "4c", 0.3684, 0.25, 0.1038], ["F", "4c", 0.4805, 0.25, 0.5428], ["F", "4c", 0.4913, 0.25, 0.9519], ["F", "8d", 0.0901, 0.0381, 0.3472], ["F", "8d", 0.1469, 0.5747, -0.0012]], "relaxed_in": "r²SCAN", "starting_structure": "a measured one from the Crystallography Open Database"}, "ground_state": {"method": "r²SCAN", "program": "dft", "energy_above_hull_meV_per_atom": 0, "magnetic_order": "ferromagnetic", "kind_of_order_is_decided_in_this_method": false}, "notes_on_the_results": {"notes": ["The anisotropy is not settled, since the spins' response to spin–orbit coupling comes out unstable. An unstable response may be the method's fault, or the calculated collinear order may be no minimum.", "The remaining notes are on the crystal's structure and ground state.", "Its Eu has a moment of about 6 μB, which marks it as trivalent, or nearly so. The real trivalent ion has no moment in its ground state, since its orbital moment, which is left out here, cancels its spin. r²SCAN also puts its one empty majority-spin 4f level at or just above the Fermi level, which closes any real gap or makes it far too narrow.", "The magnetic order is undecided, since the lowest states are too close to rank with confidence."]}, "run_times": {"this_calculation": ["r²SCAN single point with force-theorem magnetic anisotropy, stopped by an error, 3 runs (72 atoms, 12 k-points, spin-polarised): 3.5 to 18 min each on 16 vCPUs, summing to 27 min."]}}